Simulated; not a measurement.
{"series": "Ions by the loss of SH from Si(SH)X, in the gas", "what_changes": "the ligand X", "about": "These values are gathered from the members' own records, and the series may have further members that aren't given here. A pair of members is compared in the methods that have both. The methods disagree on it if two put it in opposite orders, each by more than any stated margin, and it's otherwise too close to tell if one is within that margin. Signs are counted likewise. A percentage is null where the mean size is within the margin. Agreement between methods doesn't show that they're right.", "quantities": [{"quantity": "the threshold at 0 K of dissociative attachment, with the electron on what is lost, in eV", "methods_and_checks": ["A threshold is the least energy that an electron has to bring for the parts at rest, with no barrier or resonance calculated, and a negative one means that the step gives out energy. Single points in PySCF, in a triple-zeta basis with diffuse functions (quadruple zeta for CCSD(T)), on ωB97X-D3(BJ) structures, with a shared spin–orbit shift and, unless the value is vertical, zero-point energy. A member may never have been made. Each ion has the lowest form that any start reached. Other isomers weren't searched for, and may lie lower. Thresholds of attachment aren't checked against measurements."], "members": [{"member": "e⁻ + SiH(SH) → SiH + SH⁻ (X = H)", "ωB97M-V": 1.6, "PBE0-D3(BJ)": 1.62, "r²SCAN-D4": 1.6, "B2GP-PLYP-D3(BJ)": 1.57, "CCSD(T)": 1.53}, {"member": "e⁻ + SiMe(SH) → SiMe + SH⁻ (X = Me)", "ωB97M-V": 1.59, "PBE0-D3(BJ)": 1.58, "r²SCAN-D4": 1.54, "B2GP-PLYP-D3(BJ)": 1.57, "CCSD(T)": 1.52}, {"member": "e⁻ + SiF(SH) → SiF + SH⁻ (X = F)", "ωB97M-V": 1.54, "PBE0-D3(BJ)": 1.53, "r²SCAN-D4": 1.52, "B2GP-PLYP-D3(BJ)": 1.5, "CCSD(T)": 1.47}, {"member": "e⁻ + SiCl(SH) → SiCl + SH⁻ (X = Cl)", "ωB97M-V": 1.44, "PBE0-D3(BJ)": 1.44, "r²SCAN-D4": 1.4, "B2GP-PLYP-D3(BJ)": 1.42, "CCSD(T)": 1.37}, {"member": "e⁻ + Si(SH)2 → Si(SH) + SH⁻ (X = SH, sulfanyl)", "ωB97M-V": 1.34, "PBE0-D3(BJ)": 1.34, "r²SCAN-D4": 1.27, "B2GP-PLYP-D3(BJ)": 1.33, "CCSD(T)": 1.27}], "agreement": {"margin": 0.05, "all methods": {"on_each_member's_sign": {"agree": 5, "disagree": 0}, "on_each_pair's_order": {"agree": 8, "disagree": 0, "too_close_to_tell": 2}}, "PBE0-D3(BJ) against ωB97M-V": {"on_each_member's_sign": {"agree": 5, "disagree": 0}, "on_each_pair's_order": {"agree": 8, "disagree": 0, "too_close_to_tell": 2}, "mean_difference": 0.0, "mean_absolute_difference_as_percent_of_the_mean_size": 0.5, "mean_absolute_difference_in_changes_between_members_as_percent_of_their_mean_size": 10.4}, "r²SCAN-D4 against ωB97M-V": {"on_each_member's_sign": {"agree": 5, "disagree": 0}, "on_each_pair's_order": {"agree": 8, "disagree": 0, "too_close_to_tell": 2}, "mean_difference": -0.036, "mean_absolute_difference_as_percent_of_the_mean_size": 2.4, "mean_absolute_difference_in_changes_between_members_as_percent_of_their_mean_size": 25.4}, "B2GP-PLYP-D3(BJ) against ωB97M-V": {"on_each_member's_sign": {"agree": 5, "disagree": 0}, "on_each_pair's_order": {"agree": 8, "disagree": 0, "too_close_to_tell": 2}, "mean_difference": -0.024, "mean_absolute_difference_as_percent_of_the_mean_size": 1.6, "mean_absolute_difference_in_changes_between_members_as_percent_of_their_mean_size": 10.4}, "CCSD(T) against ωB97M-V": {"on_each_member's_sign": {"agree": 5, "disagree": 0}, "on_each_pair's_order": {"agree": 8, "disagree": 0, "too_close_to_tell": 2}, "mean_difference": -0.07, "mean_absolute_difference_as_percent_of_the_mean_size": 4.7, "mean_absolute_difference_in_changes_between_members_as_percent_of_their_mean_size": 0.0}}}, {"quantity": "the threshold at 0 K of dissociative ionisation, in eV", "methods_and_checks": ["A threshold is the least energy that an electron has to bring for the parts at rest, with no barrier or resonance calculated, and a negative one means that the step gives out energy. Single points in PySCF, in a triple-zeta basis with diffuse functions (quadruple zeta for CCSD(T)), on ωB97X-D3(BJ) structures, with a shared spin–orbit shift and, unless the value is vertical, zero-point energy. A member may never have been made. Each ion has the lowest form that any start reached. Other isomers weren't searched for, and may lie lower. The check that follows covers only the members that are marked as within it. On 16 measured thresholds of dissociative ionisation (of halomethanes, three hydrides and three carbonyls), ωB97M-V is off by a mean of 0.25 eV (2.1%), which passes the limit of 3% that was set beforehand, as do its trends."], "members": [{"member": "e⁻ + SiH(SH) → SiH⁺ + SH + 2 e⁻ (X = H)", "ωB97M-V": 11.6, "PBE0-D3(BJ)": 11.89, "r²SCAN-D4": 12.01, "B2GP-PLYP-D3(BJ)": 11.62, "CCSD(T)": 11.69}, {"member": "e⁻ + SiMe(SH) → SiMe⁺ + SH + 2 e⁻ (X = Me)", "ωB97M-V": 10.64, "PBE0-D3(BJ)": 10.87, "r²SCAN-D4": 10.92, "B2GP-PLYP-D3(BJ)": 10.7, "CCSD(T)": 10.78}, {"member": "e⁻ + SiF(SH) → SiF⁺ + SH + 2 e⁻ (X = F)", "ωB97M-V": 10.97, "PBE0-D3(BJ)": 11.25, "r²SCAN-D4": 11.29, "B2GP-PLYP-D3(BJ)": 11.02, "CCSD(T)": 11.08}, {"member": "e⁻ + SiCl(SH) → SiCl⁺ + SH + 2 e⁻ (X = Cl)", "ωB97M-V": 10.83, "PBE0-D3(BJ)": 11.07, "r²SCAN-D4": 11.09, "B2GP-PLYP-D3(BJ)": 10.87, "CCSD(T)": 10.92}], "agreement": {"margin": 0.05, "all methods": {"on_each_member's_sign": {"agree": 4, "disagree": 0}, "on_each_pair's_order": {"agree": 6, "disagree": 0}}, "PBE0-D3(BJ) against ωB97M-V": {"on_each_member's_sign": {"agree": 4, "disagree": 0}, "on_each_pair's_order": {"agree": 6, "disagree": 0}, "mean_difference": 0.26, "mean_absolute_difference_as_percent_of_the_mean_size": 2.4, "mean_absolute_difference_in_changes_between_members_as_percent_of_their_mean_size": 7.3}, "r²SCAN-D4 against ωB97M-V": {"on_each_member's_sign": {"agree": 4, "disagree": 0}, "on_each_pair's_order": {"agree": 6, "disagree": 0}, "mean_difference": 0.317, "mean_absolute_difference_as_percent_of_the_mean_size": 2.9, "mean_absolute_difference_in_changes_between_members_as_percent_of_their_mean_size": 16.2}, "B2GP-PLYP-D3(BJ) against ωB97M-V": {"on_each_member's_sign": {"agree": 4, "disagree": 0}, "on_each_pair's_order": {"agree": 6, "disagree": 0}, "mean_difference": 0.0425, "mean_absolute_difference_as_percent_of_the_mean_size": 0.4, "mean_absolute_difference_in_changes_between_members_as_percent_of_their_mean_size": 4.3}, "CCSD(T) against ωB97M-V": {"on_each_member's_sign": {"agree": 4, "disagree": 0}, "on_each_pair's_order": {"agree": 6, "disagree": 0}, "mean_difference": 0.107, "mean_absolute_difference_as_percent_of_the_mean_size": 1.0, "mean_absolute_difference_in_changes_between_members_as_percent_of_their_mean_size": 5.6}}}, {"quantity": "the threshold at 0 K of dissociative attachment, with the electron on what remains, in eV", "methods_and_checks": ["A threshold is the least energy that an electron has to bring for the parts at rest, with no barrier or resonance calculated, and a negative one means that the step gives out energy. Single points in PySCF, in a triple-zeta basis with diffuse functions (quadruple zeta for CCSD(T)), on ωB97X-D3(BJ) structures, with a shared spin–orbit shift and, unless the value is vertical, zero-point energy. A member may never have been made. Each ion has the lowest form that any start reached. Other isomers weren't searched for, and may lie lower. Thresholds of attachment aren't checked against measurements."], "members": [{"member": "e⁻ + SiH(SH) → SiH⁻ + SH (X = H)", "ωB97M-V": 2.74, "PBE0-D3(BJ)": 2.46, "r²SCAN-D4": 2.34, "B2GP-PLYP-D3(BJ)": 2.61, "CCSD(T)": 2.53}, {"member": "e⁻ + SiMe(SH) → SiMe⁻ + SH (X = Me)", "ωB97M-V": 3.15, "PBE0-D3(BJ)": 2.87, "r²SCAN-D4": 2.75, "B2GP-PLYP-D3(BJ)": 3.0, "CCSD(T)": 2.93}, {"member": "e⁻ + SiF(SH) → SiF⁻ + SH (X = F)", "ωB97M-V": 3.06, "PBE0-D3(BJ)": 2.77, "r²SCAN-D4": 2.7, "B2GP-PLYP-D3(BJ)": 2.91, "CCSD(T)": 2.89}, {"member": "e⁻ + SiCl(SH) → SiCl⁻ + SH (X = Cl)", "ωB97M-V": 2.6, "PBE0-D3(BJ)": 2.33, "r²SCAN-D4": 2.24, "B2GP-PLYP-D3(BJ)": 2.43, "CCSD(T)": 2.39}], "agreement": {"margin": 0.05, "all methods": {"on_each_member's_sign": {"agree": 4, "disagree": 0}, "on_each_pair's_order": {"agree": 5, "disagree": 0, "too_close_to_tell": 1}}, "PBE0-D3(BJ) against ωB97M-V": {"on_each_member's_sign": {"agree": 4, "disagree": 0}, "on_each_pair's_order": {"agree": 6, "disagree": 0}, "mean_difference": -0.28, "mean_absolute_difference_as_percent_of_the_mean_size": 9.7, "mean_absolute_difference_in_changes_between_members_as_percent_of_their_mean_size": 3.0}, "r²SCAN-D4 against ωB97M-V": {"on_each_member's_sign": {"agree": 4, "disagree": 0}, "on_each_pair's_order": {"agree": 5, "disagree": 0, "too_close_to_tell": 1}, "mean_difference": -0.38, "mean_absolute_difference_as_percent_of_the_mean_size": 13.2, "mean_absolute_difference_in_changes_between_members_as_percent_of_their_mean_size": 8.1}, "B2GP-PLYP-D3(BJ) against ωB97M-V": {"on_each_member's_sign": {"agree": 4, "disagree": 0}, "on_each_pair's_order": {"agree": 6, "disagree": 0}, "mean_difference": -0.15, "mean_absolute_difference_as_percent_of_the_mean_size": 5.2, "mean_absolute_difference_in_changes_between_members_as_percent_of_their_mean_size": 6.1}, "CCSD(T) against ωB97M-V": {"on_each_member's_sign": {"agree": 4, "disagree": 0}, "on_each_pair's_order": {"agree": 5, "disagree": 0, "too_close_to_tell": 1}, "mean_difference": -0.203, "mean_absolute_difference_as_percent_of_the_mean_size": 7.0, "mean_absolute_difference_in_changes_between_members_as_percent_of_their_mean_size": 7.6}}}]}